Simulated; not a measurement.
{"formula": "SrCu2F11", "space_group": "I4/mcm", "property": "effective masses", "method": {"name": "r²SCAN without spin–orbit coupling or phonons, as the bare bands' conductivity masses, averaged over each edge's carriers at 300 K", "program": "The DFT code and BoltzTraP2 26.3.1"}, "notes": ["A carrier's mass is the harmonic mean over directions.", "The distance to the next band is the least at one k-point, among the states within 0.1 eV of the edge.", "The moments are held in their order, which a real crystal may have lost at 300 K. Another order, even of nearly the same energy, can halve or double a heavy mass.", "Values are capped at 50 mₑ. A heavier mass is only rough, and the interpolation's noise can make it far too light.", "Coordinates of k are in the reciprocal axes of the conventional cell.", "The remaining notes are on the crystal's structure and ground state.", "DFT overbinds the F₃⁻ ion. In our test of the free ion, F⁻ and F₂ bind by 1.03 eV in CCSD(T), but by 1.76 in r²SCAN and 1.24 in HSE06. So a crystal that holds it can seem more stable than it is, by about that difference for each ion. In our tests on three salts of Br₃⁻ and I₃⁻, which are measured from the solid halogens, r²SCAN and HSE06 differed by under 0.1 eV, against 0.6 to 0.7 for those of F₃⁻.", "r²SCAN can choose the wrong magnetic order, or give one to a crystal that really has none."], "caution": "Some of these results are doubtful; see the notes after them.", "structure": {"cell": {"a": 8.954, "c": 10.492}, "sites": [["Sr", "4a", 0, 0, 0.25], ["Cu", "8h", 0.2057, 0.7057, 0], ["F", "4d", 0, 0.5, 0], ["F", "8h", 0.3579, 0.8579, 0], ["F", "32m", 0.101, 0.2054, 0.382]], "relaxed_in": "r²SCAN", "starting_structure": "a calculated one from the Alexandria database"}, "values": {"electron_mass_mₑ": 3.5, "electron_masses_by_direction_mₑ": {"in the ab plane": 2.3, "along c": "over 50"}, "electron_density_of_states_mass_mₑ": 11, "effective_density_of_conduction_states_at_300_K_per_cm3": 8.8e+20, "conduction_bottom_at": "zone-boundary point k = (0.5, 0.5, 0)", "distance_to_the_next_conduction_band_of_its_spin_eV": 0.38, "hole_mass_mₑ": 4.9, "hole_masses_by_direction_mₑ": {"in the ab plane": 3.4, "along c": "over 50"}, "hole_density_of_states_mass_mₑ": 16, "effective_density_of_valence_states_at_300_K_per_cm3": 1.7e+21, "valence_top_at": "zone-boundary point k = (0.5, 0, 0.5)", "distance_to_the_next_valence_band_of_its_spin_eV": 0.0}, "ground_state": {"method": "r²SCAN", "program": "dft", "energy_above_hull_meV_per_atom": 115, "magnetic_order": "antiferromagnetic"}, "notes_on_the_results": {"notes": ["The conduction band comes within 0.02 eV of its bottom at a point near k = (0.75, 0.25, 0.02) too.", "Electrons, whose edge lies at the zone-boundary point k = (0.5, 0.5, 0): 2.33 mₑ in the ab plane and 350 along c, with a harmonic mean of 3.49. Their band comes within 0.02 eV of that edge at a point near k = (0.75, 0.25, 0.02), where the gap counts as direct. Their density-of-states mass, with all bands and valleys, is 10.7 mₑ. At the edge's own wavevector, the next band of its spin lies 0.64 eV higher. Among the states within 0.1 eV of the edge, that vertical distance falls to about 0.38 eV.", "The valence band comes within 0.02 eV of its top at a point near k = (0.75, 0.25, 0.02) too.", "Holes, whose edge lies at the zone-boundary point k = (0.5, 0, 0.5): 3.38 mₑ in the ab plane and 51 along c, with a harmonic mean of 4.92. Their band comes within 0.02 eV of that edge at a point near k = (0.75, 0.25, 0.02), where the gap counts as direct. Their density-of-states mass, with all bands and valleys, is 16.3 mₑ. At the edge's own wavevector, the next band of its spin lies 0.08 eV lower. Among the states within 0.1 eV of the edge, that vertical distance falls to zero.", "HSE06 puts the conduction bottom at zone-boundary point k = (0, 0, 1), so the electrons' masses may differ from these.", "HSE06 puts the valence top at zone-boundary point k = (0, 0, 1), so the holes' masses may differ from these.", "The gap of these bands, 1.01 eV, is well under HSE06's, 2.44, but HSE06 can overstate the gaps of such compounds, so either may be the nearer.", "The remaining notes are on the crystal's structure and ground state.", "Without a U, the gap in r²SCAN of a compound with moments on an open d shell can be several times too narrow."], "on_the_method": {"known_error": "We have no test on magnets or on bands as narrow as its electrons' and holes', whose masses depend strongly on the functional, and whose real carriers often hop as small polarons."}}, "run_times": {"this_property": ["r²SCAN single point with band energies, 9 runs (28 atoms, 5×5×5 k-mesh, spin-polarised): from 20 s (bands at 1 k-point) to 84 s (bands at 160 k-points) on 16 vCPUs (AMD EPYC), summing to 8.2 min.", "BoltzTraP2, band interpolation and Boltzmann transport (28 atoms, 38 bands, 443 irreducible k-points): 24 s on 4 vCPUs (AMD EPYC).", "Together these used 2.2 vCPU-hours."]}}